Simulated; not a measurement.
{"reaction": "[WO₂(H₂PO₄)(OH)(H₂O)₂] + H₃PO₄ ⇌ [WO(H₂PO₄)₂(OH)₂(H₂O)] + H₂O", "what": "Exchange of hydroxide, oxide or water for H₃PO₄, to give W(VI) with 2 × phosphate, at a net charge of 0", "ligand": {"name": "phosphate", "as_a_neutral_molecule": "H₃PO₄", "SMILES_without_its_movable_protons,_and_with_its_donors_numbered": "[O-:1]P([O-:2])([O-:3])=[O:4]"}, "about": "An equilibrium in water at 25 °C and infinite dilution, of the sort that decides what wet etches, cleans and polishes dissolve and keep in solution. A complex here has one central atom, and is given in its lowest form found, with whatever number of bound waters that has. Ions and ligands are crossed to fill series, so many of these species would really precipitate, polymerise or react further, or form too slowly to be seen, and none of that is considered.", "series": ["Exchange of hydroxide, oxide or water for H₃PO₄, to give M(VI) with 2 × phosphate, at a net charge of 0", "Exchange of hydroxide, oxide or water for L, with a charge of 0, to give W(VI) with 2 × L, at a net charge of 0", "Exchange of hydroxide, oxide or water for H₃PO₄, to give W(VI) with n × phosphate, at a net charge of 0", "Exchange of hydroxide, oxide or water for H₃PO₄, to give W(VI) with 2 × phosphate, at a net charge of q"], "method": {"solvent": "There are two models of the water, both inside a continuum. The fuller one gives each solute 12 explicit outer waters, beyond any that are bound to its centre. The other has no outer waters. The continuum has no hydrogen bonds, and hydrates small or highly charged ions too weakly, so without outer waters a reaction that neutralises charge is often too favourable by many powers of ten.", "structures": "The learned potential OrbMol-v2, with a cheap continuum and corrections from DFT, searched the number of bound waters, the donors, the protons' places, the shape and the conformation. The lowest forms were then relaxed in B3LYP-D4 by PySCF, in C-PCM water with SMD's radii, with def2-SVP on H to F, def2-TZVP on heavier atoms (less the main groups' f functions), and diffuse functions on N, chalcogens and halogens. They were ranked by their free energy in ωB97M-V, the main method, less 8 kJ/mol for each bound water, which is our estimate of its gain from outer waters. The lowest was given outer waters, as were any close second and any likely form with one or two more bound waters, which may last only among outer ones. The lowest of those was then taken, by that method and the potential's vibrations, or by DFT's own where those were in doubt. It's used in every method. The model with no outer waters uses the form from which that cluster was begun, which needn't be its own lowest. Except under its clusters, a species is described below as it is with no outer waters.", "outer_waters": "The learned potential searched about 250 arrangements of the outer waters on that form, and B3LYP-D4 relaxed the whole of the likeliest cluster in which the solute keeps its protons and ligands. Its vibrations are from one-sided differences of DFT's forces, less the potential's estimate of their anharmonic error. A solute X has the chemical potential of X(H₂O)₁₂, less that of (H₂O)₁₂ at a twelfth of the liquid's concentration. One minimum so stands for the liquid's many arrangements. Bound waters may come off as it relaxes, which leaves more than 12 outer ones, and those further ones are subtracted at water's own chemical potential. The solute's conformation isn't searched again among the waters, so it may keep an inner hydrogen bond that they would really open. A free ligand, or an ion with only water's ligands, usually has the mean of two or three independent searches. Any CCSD(T) value with outer waters is ωB97M-V's, plus what CCSD(T) changes in the reaction without them, in which each proton is for this counted as H₃O⁺ less H₂O. There is none if a species has another form among the waters.", "free_energies": "All methods share the terms for nuclear motion: a rigid rotor with B3LYP-D4's unscaled harmonic vibrations, from differences of its forces, with Grimme's free-rotor entropy for modes under about 100 cm⁻¹. Small imaginary wavenumbers, which waters' nearly free turns often give, count as real. The terms include the spin's multiplicity and the symmetry number, which for a complex and its clusters is that of its donors on the nearest ideal polyhedron, halved if it's chiral and its ligand isn't. A linear complex has the whole molecule's, if that is larger. Other forms, conformers and orbital degeneracy aren't counted. Solutes are at 1 mol/L, and water is the pure liquid.", "stand_ins": "So it searched again, with a closed-shell element standing in for the centre, for the outer waters of [WO₂(H₂PO₄)(OH)(H₂O)₂], and for the outer waters of [WO(H₂PO₄)₂(OH)₂(H₂O)]. DFT relaxed both results with the real element, and the second was taken if it was clearly lower or a new form.", "energies": "Final energies are single points by PySCF, in the def2-TZVPD basis with density fitting, in SMD's continuum of water at 25 °C, with SMD18's radii for Br and I and at least 2 Å for each metal. Elements past Kr have def2's scalar-relativistic core potentials, and there is no other relativity, no spin–orbit coupling and no counterpoise correction. The second continuum is C-PCM, with 1.2 times the van der Waals radii (1.32 Å for H, and at least 2.4 Å for metals) and no surface tensions. The values in a vacuum are on the same structures. There most ions with two or more negative charges don't bind their last electrons, which only the basis holds in.", "water": "With outer waters, a water molecule's chemical potential is the step from (H₂O)₁₂ to (H₂O)₁₃, by the means of about 16 searches of each. Without them, it's that of one molecule in the continuum, at 55.34 mol/L.", "properties": "Charges, spins and Wiberg's bond orders are of ωB97M-V's orbitals in SMD, in intrinsic atomic orbitals that are built on the free atoms' Hartree–Fock orbitals. The frontier levels are that calculation's too, where the lowest empty one is often a diffuse state, and the dipole is about the centre of mass.", "tests": "Of 464 species that were searched again with twice the starts, 13 came out over 14 kJ/mol lower with outer waters, which is 2.5 powers of ten in a constant, and 13 as much higher. The largest fall was 25 kJ/mol. Of 925 searches of outer waters on ions that had several, 1 ended over 25 kJ/mol above their middle one, or the lower of two. Such a stray is left out, but wouldn't be noticed in a complex with a ligand, which nearly always has only one. In 189 reactions with no outer waters, ωB97M-V/def2-QZVPPD was 2.9 kJ/mol from the main method on average (4.2% of their free energies' mean size). In 189 reactions with no outer waters, ωB97M-V by Psi4 was 0.9 kJ/mol from the main method on average (1.3% of their free energies' mean size).", "runs": "The runs below include those on rival forms, whose warnings needn't apply to the forms that are used."}, "results": [{"model": "with 12 outer waters", "equation": "[WO₂(H₂PO₄)(OH)(H₂O)₂] + H₃PO₄ ⇌ [WO(H₂PO₄)₂(OH)₂(H₂O)] + H₂O", "known_error": "We found too few measured constants of this sort to check it. As a rough guide, this is the check of our binding constants. Against 553 binding constants that were measured, or follow from measured constants, ωB97M-V's values with 12 outer waters were 2.5 powers of ten off on average (50% of their mean size), with a mean error of +1.8.", "scatter": "Independent searches of one solute's outer waters scatter by about 6 kJ/mol, which here is a standard deviation of about 1.5 in the value.", "log₁₀ K of exchange": {"ωB97M-V": 1.0, "PBE0-D3(BJ)": 1.3, "r²SCAN-D4": 0.2}, "agreement": "The 3 methods agree in sign, and span 1.1, or 110% of ωB97M-V's value. They share the structures and the model of the water, whose errors aren't in that spread."}, {"model": "with no outer waters", "equation": "[WO₂(H₂PO₄)(OH)(H₂O)₂] + H₃PO₄ ⇌ [WO(H₂PO₄)₂(OH)₂(H₂O)] + H₂O", "known_error": "We found too few measured constants of this sort to check it. As a rough guide, this is the check of our binding constants. Against 553 binding constants that were measured, or follow from measured constants, ωB97M-V's values with no outer waters were 9.3 powers of ten off on average (185% of their mean size), with a mean error of +9.3.", "log₁₀ K of exchange": {"ωB97M-V": 2.4, "PBE0-D3(BJ)": 4.1, "r²SCAN-D4": 3.9, "LC-ωPBE-D3(BJ)": 3.9}, "agreement": "The 4 methods agree in sign, and span 1.7, or 71% of ωB97M-V's value. They share the structures and the model of the water, whose errors aren't in that spread.", "in_another_continuum": {"ωB97M-V in C-PCM": 2.1}}], "free_energy's_parts_kJ_per_mol": {"ωB97M-V energy in a vacuum": -102.3, "ωB97M-V SMD solvation": 61.3, "B3LYP-D4 nuclear motion, with spin and symmetry": 27.6, "total with no outer waters": -13.5, "ωB97M-V change to the model with outer waters": 8.0, "total with 12 outer waters": -5.5}, "species": [{"species": "[WO₂(H₂PO₄)(OH)(H₂O)₂]", "spin": "singlet", "coordination_number": 6, "shape": "distorted octahedral", "opposite_each_other": ["H₂O and O", "H₂O and O", "OH and phosphoryl O of H₂PO₄"], "bonds_to_the_centre": [{"donor": "phosphoryl O of H₂PO₄", "B3LYP-D4_lengths_Å": [2.014], "ωB97M-V_bond_orders": [0.53]}, {"donor": "O", "B3LYP-D4_lengths_Å": [1.729, 1.73], "ωB97M-V_bond_orders": [1.71, 1.69]}, {"donor": "OH", "B3LYP-D4_lengths_Å": [1.916], "ωB97M-V_bond_orders": [0.82]}, {"donor": "H₂O", "B3LYP-D4_lengths_Å": [2.323, 2.339], "ωB97M-V_bond_orders": [0.22, 0.22]}], "ωB97M-V_charges_e": {"W": 2.06, "H₂PO₄": -0.56, "O, on average": -0.69, "OH": -0.39, "H₂O, on average": 0.13}, "the_ligands'_movable_protons_are_on": {"phosphoryl O": 2}, "most_positive_proton": {"on": "O", "ωB97M-V_charge_e": 0.448, "B3LYP-D4_bond_length_Å": 0.974}, "ωB97M-V_levels_eV": {"highest filled": -10.955, "lowest empty": 0.556}, "ωB97M-V_dipole_D": 19.78, "ωB97M-V_SMD_solvation_energy_kJ_per_mol": -237.2, "B3LYP-D4_zero_point_energy_kJ_per_mol": 284.0, "symmetry_number": 1, "searched": {"relaxations by the learned potential": 660, "constitutions ranked by DFT": 64, "forms that DFT began to relax": 16}, "other_forms": [{"form": "[WO₂(H₃PO₄)(OH)₂(H₂O)]", "spin": "singlet", "shape": "octahedral", "donors": {"phosphoryl O of H₃PO₄": 1, "OH": 2, "O": 2, "H₂O": 1}, "the_ligands'_movable_protons_are_on": {"phosphoryl O": 3}, "free_energy_above_it_with_no_outer_waters_kJ_per_mol": {"ωB97M-V": 7.6, "PBE0-D3(BJ)": 5.0, "r²SCAN-D4": 3.9, "LC-ωPBE-D3(BJ)": 7.5}}, {"form": "[WO(H₂PO₄)(OH)₃(H₂O)]", "spin": "singlet", "shape": "octahedral", "donors": {"phosphoryl O of H₂PO₄": 1, "O": 1, "OH": 3, "H₂O": 1}, "the_ligands'_movable_protons_are_on": {"phosphoryl O": 2}, "free_energy_above_it_with_no_outer_waters_kJ_per_mol": {"ωB97M-V": 9.4, "PBE0-D3(BJ)": 4.6, "r²SCAN-D4": 1.3, "LC-ωPBE-D3(BJ)": 6.5}}], "forms_compared_with_outer_waters": {"about": "Each is from its own search, and as DFT left it. Their free energies are by ωB97M-V and the learned potential's vibrations, and are unsure by about 10 kJ/mol. ", "forms": [{"form": "[WO₂(H₂PO₄)(OH)(H₂O)₂]", "spin": "singlet", "shape": "octahedral", "donors": {"phosphoryl O of H₂PO₄": 1, "O": 2, "OH": 1, "H₂O": 2}, "the_ligands'_movable_protons_are_on": {"phosphoryl O": 2}, "free_energy_kJ_per_mol": 0}, {"form": "[WO₂(H₃PO₄)(OH)₂(H₂O)]", "spin": "singlet", "shape": "octahedral", "donors": {"phosphoryl O of H₃PO₄": 1, "OH": 2, "O": 2, "H₂O": 1}, "the_ligands'_movable_protons_are_on": {"phosphoryl O": 3}, "free_energy_kJ_per_mol": 9}]}, "its_clusters_with_outer_waters": [{"hydrogen_bonds_given_to_the_outer_waters": 6, "hydrogen_bonds_taken_from_them": 6, "ωB97M-V_charge_on_them_e": 0.27, "B3LYP-D4_bonds_to_the_centre_Å": {"phosphoryl O of H₂PO₄": [2.003], "O": [1.743, 1.744], "OH": [1.897], "H₂O": [2.23, 2.317]}, "ωB97M-V_chemical_potential_less_that_with_no_outer_waters_kJ_per_mol": -33.0}]}, {"species": "H₃PO₄", "spin": "singlet", "the_ligands'_movable_protons_are_on": {"phosphoryl O": 3}, "most_positive_proton": {"on": "O", "ωB97M-V_charge_e": 0.447, "B3LYP-D4_bond_length_Å": 0.974}, "ωB97M-V_most_negative_donor's_charge_e": -1.07, "ωB97M-V_levels_eV": {"highest filled": -11.411, "lowest empty": 0.732}, "ωB97M-V_dipole_D": 5.22, "ωB97M-V_SMD_solvation_energy_kJ_per_mol": -77.8, "B3LYP-D4_zero_point_energy_kJ_per_mol": 125.3, "symmetry_number": 1, "searched": {"relaxations by the learned potential": 176, "constitutions ranked by DFT": 1, "forms that DFT began to relax": 5}, "its_clusters_with_outer_waters": [{"hydrogen_bonds_given_to_the_outer_waters": 3, "hydrogen_bonds_taken_from_them": 3, "ωB97M-V_charge_on_them_e": 0.23, "ωB97M-V_chemical_potential_less_that_with_no_outer_waters_kJ_per_mol": -22.8}, {"hydrogen_bonds_given_to_the_outer_waters": 3, "hydrogen_bonds_taken_from_them": 5, "ωB97M-V_charge_on_them_e": 0.2, "ωB97M-V_chemical_potential_less_that_with_no_outer_waters_kJ_per_mol": -31.6}, {"hydrogen_bonds_given_to_the_outer_waters": 3, "hydrogen_bonds_taken_from_them": 4, "ωB97M-V_charge_on_them_e": 0.23, "ωB97M-V_chemical_potential_less_that_with_no_outer_waters_kJ_per_mol": -32.0}]}, {"species": "[WO(H₂PO₄)₂(OH)₂(H₂O)]", "spin": "singlet", "coordination_number": 6, "shape": "distorted octahedral", "opposite_each_other": ["H₂O and O", "OH and phosphoryl O of H₂PO₄", "OH and phosphoryl O of H₂PO₄"], "bonds_to_the_centre": [{"donor": "phosphoryl O of H₂PO₄", "B3LYP-D4_lengths_Å": [1.977, 1.994], "ωB97M-V_bond_orders": [0.61, 0.58]}, {"donor": "O", "B3LYP-D4_lengths_Å": [1.702], "ωB97M-V_bond_orders": [1.88]}, {"donor": "OH", "B3LYP-D4_lengths_Å": [1.888, 1.888], "ωB97M-V_bond_orders": [0.93, 0.93]}, {"donor": "H₂O", "B3LYP-D4_lengths_Å": [2.406], "ωB97M-V_bond_orders": [0.18]}], "ωB97M-V_charges_e": {"W": 2.15, "H₂PO₄, on average": -0.56, "H₂O": 0.15, "OH, on average": -0.31, "O": -0.55}, "the_ligands'_movable_protons_are_on": {"phosphoryl O": 4}, "most_positive_proton": {"on": "O", "ωB97M-V_charge_e": 0.448, "B3LYP-D4_bond_length_Å": 0.973}, "ωB97M-V_levels_eV": {"highest filled": -10.926, "lowest empty": -0.451}, "ωB97M-V_dipole_D": 14.76, "ωB97M-V_SMD_solvation_energy_kJ_per_mol": -222.9, "B3LYP-D4_zero_point_energy_kJ_per_mol": 349.6, "symmetry_number": 1, "searched": {"relaxations by the learned potential": 308, "constitutions ranked by DFT": 32, "forms that DFT began to relax": 9}, "other_forms": [{"form": "[WO₂(H₂PO₄)(H₃PO₄)(OH)(H₂O)]", "spin": "singlet", "shape": "octahedral", "donors": {"phosphoryl O of H₂PO₄": 1, "phosphoryl O of H₃PO₄": 1, "H₂O": 1, "OH": 1, "O": 2}, "the_ligands'_movable_protons_are_on": {"phosphoryl O": 5}, "free_energy_above_it_with_no_outer_waters_kJ_per_mol": {"ωB97M-V": -4.1, "PBE0-D3(BJ)": -2.5, "r²SCAN-D4": -0.4, "LC-ωPBE-D3(BJ)": -2.2}}], "B3LYP-D4_harmonic_wavenumbers_cm⁻¹": "26 43 69 109 127 138 143 167 181 188 200 217 221 238 243 250 259 266 276 300 323 344 356 378 393 400 433 472 480 494 498 530 552 582 602 639 667 709 775 826 850 852 893 904 947 971 983 1021 1024 1058 1163 1183 1201 1270 1580 2843 3329 3469 3744 3748 3759 3767 3777", "B3LYP-D4_atoms_Å": "W 0.000 0.000 0.000; O 1.703 0.737 0.682; P 2.976 1.616 0.614; O 2.618 3.046 1.143; O 3.172 1.736 -0.975; O 4.150 1.066 1.317; O 0.493 4.151 0.168; P -0.611 3.323 -0.390; O -0.622 1.885 0.184; O -0.619 3.197 -1.958; O -2.036 3.959 -0.153; O 0.834 0.927 -2.057; O 0.951 -1.528 -0.571; O -0.634 -0.637 1.446; O -1.494 -0.305 -1.113; H 1.788 3.482 0.751; H 3.923 2.279 -1.274; H -0.093 2.412 -2.265; H -2.165 4.371 0.720; H 1.771 1.216 -1.953; H 0.802 0.328 -2.822; H 1.538 -1.520 -1.346; H -1.595 0.075 -2.002", "forms_compared_with_outer_waters": {"about": "Each is from its own search, and as DFT left it. Their free energies are by ωB97M-V and the learned potential's vibrations, and are unsure by about 10 kJ/mol. ", "forms": [{"form": "[WO(H₂PO₄)₂(OH)₂(H₂O)]", "spin": "singlet", "shape": "octahedral", "donors": {"phosphoryl O of H₂PO₄": 2, "H₂O": 1, "OH": 2, "O": 1}, "the_ligands'_movable_protons_are_on": {"phosphoryl O": 4}, "free_energy_kJ_per_mol": 0}, {"form": "[WO₂(H₂PO₄)(H₃PO₄)(OH)(H₂O)]", "spin": "singlet", "shape": "octahedral", "donors": {"phosphoryl O of H₂PO₄": 1, "phosphoryl O of H₃PO₄": 1, "H₂O": 1, "OH": 1, "O": 2}, "the_ligands'_movable_protons_are_on": {"phosphoryl O": 5}, "free_energy_kJ_per_mol": 13}]}, "its_clusters_with_outer_waters": [{"hydrogen_bonds_given_to_the_outer_waters": 6, "hydrogen_bonds_taken_from_them": 7, "ωB97M-V_charge_on_them_e": 0.38, "B3LYP-D4_bonds_to_the_centre_Å": {"phosphoryl O of H₂PO₄": [2.019, 2.023], "O": [1.72], "OH": [1.853, 1.859], "H₂O": [2.27]}, "ωB97M-V_chemical_potential_less_that_with_no_outer_waters_kJ_per_mol": -62.8}], "the_first_cluster's_B3LYP-D4_atoms_Å": "W 0.000 0.000 0.000; O 1.617 0.786 0.919; P 2.820 1.733 1.003; O 2.386 3.054 1.736; O 3.147 2.095 -0.494; O 3.982 1.127 1.725; O 0.367 4.104 0.549; P -0.913 3.352 0.277; O -0.769 1.835 0.368; O -1.502 3.739 -1.129; O -2.046 3.679 1.302; O 0.987 1.075 -1.739; O 1.076 -1.423 -0.525; O -0.698 -0.730 1.393; O -1.367 -0.248 -1.225; H 1.571 3.497 1.315; H 3.726 2.923 -0.677; H -0.873 4.111 -1.841; H -2.264 4.672 1.434; H 1.802 1.582 -1.537; H 0.588 1.429 -2.576; H 1.947 -1.336 -1.052; H -1.780 0.442 -1.865; O 6.204 2.609 2.376; H 6.380 2.499 3.323; H 5.432 2.025 2.188; O -2.509 6.176 1.700; H -1.582 6.526 1.635; H -2.996 6.588 0.969; O 5.180 -0.846 0.186; H 6.016 -0.495 -0.158; H 4.821 -0.132 0.762; O 4.469 4.238 -0.912; H 5.297 4.189 -1.414; H 4.702 4.542 0.013; O -0.009 2.132 -3.985; H 0.424 1.956 -4.833; H 0.089 3.098 -3.802; O 3.325 -1.205 -1.769; H 3.289 -0.381 -2.280; H 4.024 -1.052 -1.079; O -2.378 1.539 -2.755; H -2.332 2.316 -2.162; H -1.636 1.699 -3.382; O 4.752 4.843 1.675; H 5.356 4.127 1.993; H 3.866 4.482 1.865; O 1.951 5.409 -1.333; H 2.857 5.038 -1.318; H 1.468 4.937 -0.621; O 0.044 4.650 -2.997; H -0.327 5.416 -3.461; H 0.853 4.976 -2.506; O 3.473 -0.902 3.572; H 4.311 -1.064 4.028; H 3.671 -0.179 2.938; O 0.152 6.683 1.568; H 0.309 5.786 1.195; H 0.465 7.295 0.885"}], "run_times": ["a search by a learned potential (OrbMol-v2, with a cheap continuum), with single points by B3LYP-D4 in C-PCM water in PySCF (21 atoms): 151 s on 16 vCPUs (Intel Xeon).", "relaxation of the likeliest forms by B3LYP-D4 in C-PCM water, in PySCF, 3 runs (18 atoms): 182 to 917 s each on 8 vCPUs (AMD EPYC).", "a search by a learned potential (OrbMol-v2, with a cheap continuum), with single points and forces by B3LYP-D4 in C-PCM water in PySCF, 3 runs (21 to 26 atoms): 344 to 929 s each on 16 vCPUs (AMD EPYC, Intel Xeon).", "a search by a learned potential (OrbMol-v2, with a cheap continuum), with single points by B3LYP-D4 in C-PCM water in PySCF, 2 runs (3 to 8 atoms): 18 to 64 s each on 8 vCPUs (AMD EPYC).", "relaxation of the likeliest forms by B3LYP-D4 in C-PCM water, in PySCF, 2 runs (3 to 8 atoms): 17 to 136 s each on 4 vCPUs (AMD EPYC).", "vibrations by B3LYP-D4 in C-PCM water, in PySCF, 2 runs (3 to 8 atoms): 5 to 113 s each on 4 vCPUs (AMD EPYC).", "def2-TZVPD single points in PySCF, in four functionals in SMD water, and in ωB97M-V also in C-PCM and a vacuum, 11 runs (3 to 18 atoms): 11 to 1,054 s each on 4 vCPUs (AMD EPYC, Intel Xeon).", "vibrations by B3LYP-D4 in C-PCM water, in PySCF, 5 runs (18 to 23 atoms): 377 to 1,662 s each on 16 vCPUs (AMD EPYC, Intel Xeon).", "a search for forms with more bound waters by a learned potential (OrbMol-v2, with a cheap continuum), with single points by B3LYP-D4 in C-PCM water in PySCF, 2 runs (21 to 26 atoms): 75 to 109 s each on 8 vCPUs (AMD EPYC).", "a search of outer waters by a learned potential (OrbMol-v2, with a cheap continuum), 7 runs (44 to 59 atoms): 655 to 1,260 s each on 32 vCPUs (AMD EPYC).", "relaxation with outer waters by B3LYP-D4 in C-PCM water, in PySCF, 7 runs (44 to 54 atoms): 554 to 1,935 s each on 16 vCPUs (AMD EPYC, Intel Xeon).", "a search of outer waters by a learned potential (OrbMol-v2, with a cheap continuum), with a closed-shell stand-in for the centre, 4 runs (54 to 59 atoms): 767 to 1,795 s each on 32 vCPUs (AMD EPYC, Intel Xeon).", "def2-TZVPD single points in PySCF, in three functionals in SMD water, 4 runs (54 to 59 atoms): 869 to 1,241 s each on 32 vCPUs (AMD EPYC, Intel Xeon).", "vibrations with outer waters by B3LYP-D4 in C-PCM water, in PySCF, 10 runs (44 to 59 atoms): 1,465 to 5,358 s each on 32 vCPUs (AMD EPYC, Intel Xeon).", "def2-TZVPD single points in PySCF, in three functionals in SMD water, 3 runs (44 atoms): 518 to 603 s each on 16 vCPUs (Intel Xeon).", "relaxation of the likeliest forms by B3LYP-D4 in C-PCM water, in PySCF (23 atoms): 1,110 s on 16 vCPUs (AMD EPYC).", "def2-TZVPD single points in PySCF, in four functionals in SMD water, and in ωB97M-V also in C-PCM and a vacuum, 3 runs (23 atoms): 805 to 1,292 s each on 8 vCPUs (AMD EPYC, Intel Xeon).", "relaxation with outer waters by B3LYP-D4 in C-PCM water, in PySCF, 4 runs (59 atoms): 1,331 to 3,927 s each on 32 vCPUs (AMD EPYC, Intel Xeon)."]}